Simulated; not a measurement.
{"formula": "HfAu6Zn5", "space_group": "P2/m", "property": "Mössbauer parameters", "of": {"nucleus": "197Au"}, "method": {"name": "r²SCAN", "program": "dft", "known_error": "Those of linear gold(I) were 11 to 38% too small, and those of square-planar gold(III) up to 1.9 mm/s off, most of all where the measured one is near zero."}, "notes": ["Spin–orbit coupling is left out, which can move the gradients at and beside Hf and Au. In our tests it moved some heavy elements' by next to nothing, and Bi's in Bi₂Se₃ by over half.", "Where the asymmetry is near 1, the signs and Vzz's axis say little.", "The line was fitted to shifts from −1.47 to +2.45 mm/s, so one outside that range may be further off."], "caution": "Some of these results are doubtful; see the notes after them.", "structure": {"cell": {"a": 4.538, "b": 6.413, "c": 7.1, "beta": 108.14}, "sites": [["Hf", "1a", 0, 0, 0], ["Au", "2j", 0.5, 0.2615, 0], ["Au", "4o", 0.1717, 0.2531, 0.3441], ["Zn", "1b", 0, 0.5, 0], ["Zn", "2m", 0.3377, 0, 0.6738], ["Zn", "2n", 0.3364, 0.5, 0.6724]], "relaxed_in": "r²SCAN", "starting_structure": "a calculated one from the Alexandria database"}, "values": {"sites": {"Au1": {"isomer_shift_mm_per_s": null, "quadrupole_splitting_mm_per_s": 0.52, "Vzz_1e21_V_per_m2": 4.85, "asymmetry": 0.3, "Vzz_axis": "at 35° to its shortest bond (to Zn)"}, "Au2": {"isomer_shift_mm_per_s": null, "quadrupole_splitting_mm_per_s": -0.27, "Vzz_1e21_V_per_m2": -2.29, "asymmetry": 0.83, "Vzz_axis": "at 33° to its shortest bond (to Zn)"}}}, "ground_state": {"method": "r²SCAN", "program": "dft", "energy_above_hull_meV_per_atom": 44, "magnetic_order": "none"}, "notes_on_the_results": {"notes": ["The parameters are for atoms at rest. Velocities are for the γ ray of 77.3 keV. The splitting has the sign of eQVzz, for the ground level's tabulated quadrupole moment Q of +547 mb (Stone, IAEA, INDC(NDS)-0833, 2021). A site's number counts its element's sites in the structure's order.", "At Au1 the isomer shift comes out as +3.92 mm/s.", "At Au2 the isomer shift comes out as +2.87 mm/s.", "At Au2, a coarser mesh of k-points changes the quadrupole splitting by 0.02 mm/s.", "By Löwdin's projections in the DFT code, Au1's d orbitals hold 9.68 electrons, and dxy + dx²−y² − (dxz + dyz)/2 − dz² is −0.04, with z along the axis of Vzz; Au2's d orbitals hold 9.74 electrons, and dxy + dx²−y² − (dxz + dyz)/2 − dz² is +0.03, with z along the axis of Vzz. These counts move charge from anions to cations, so they compare only between sites with like neighbours, and to about 0.03 electron. A positive imbalance makes Vzz more positive, but uneven p orbitals, which aren't counted, often outweigh it.", "The isomer shift is against a source in Pt, from the density at the nucleus by a straight line that is fitted to the measured shifts of 12 sites. It misses those by nearly a fifth of their range, so the shift isn't given as a value.", "The remaining notes are on the crystal's structure and ground state.", "The crystal's structure is within 0.1 Å of space group Cmmm."]}, "run_times": {"this_property": ["r²SCAN single point with electric field gradients (12 atoms, 980 k-points): 32 s on 16 vCPUs (Intel Xeon).", "r²SCAN single point with electric field gradients on a coarser k-mesh as a check (12 atoms, 432 k-points): 2.3 min on 4 vCPUs (Intel Xeon).", "r²SCAN single point (12 atoms, 432 k-points): 26 s on 16 vCPUs (AMD EPYC).", "Together these used 25 vCPU-minutes."]}}